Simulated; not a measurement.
{"formula": "CsCr(NH3)6(ClO4)2Cl2", "space_group": "R-3", "property": "Bader charges", "method": {"name": "r²SCAN+U+rVV10 (U = 1 eV on Cr), with Bader's analysis of the density", "program": "our DFT code", "known_error": "In our tests on over 100 crystals, our DFT code's and VASP's mean charges of an element differed by 0.01 e in the median, and by about 0.3 e at most, in perchlorates, where our DFT code's match a calculation with all the electrons."}, "notes": ["Sites are numbered by element in the order of the structure's list, and are given only where an element's atoms differ by 0.05 e or more.", "A Bader charge is not an oxidation state: in a salt it's usually smaller, and in an alloy it also counts how the atoms share the space.", "Our own script averages the atoms' charges, and gives any maximum of the density on a bond between two like atoms of a non-metal or metalloid to those atoms.", "The remaining notes are on the crystal's structure and ground state.", "In our tests on oxides, the gap in r²SCAN with a U missed measured ones by 0.5 eV on average, and was about as often too wide as too narrow.", "r²SCAN+U+rVV10 can choose the wrong magnetic order, or give one to a crystal that really has none."], "caution": "The crystal's structure or ground state is in some doubt; see the notes after the results.", "values": {"mean_charges_e": {"Cs": 0.92, "Cr": 1.79, "O": -1.07, "N": -1.21, "H": 0.44, "Cl": 1.28}, "charges_of_unlike_sites_e": {"Cl1": -0.78, "Cl2": 3.34}, "mean_basin_volumes_Å3": {"Cs": 35.9, "Cr": 8.4, "O": 17.1, "N": 14.4, "H": 3.4, "Cl": 20.0}}, "structure": {"cell": {"a": 7.237, "c": 27.103}, "sites": [["Cs", "3a", 0, 0, 0], ["Cr", "3b", 0, 0, 0.5], ["O", "6c", 0, 0, 0.3648], ["O", "18f", 0.0693, 0.2134, 0.7067], ["N", "18f", 0.0661, 0.5765, 0.1227], ["H", "18f", 0.0369, 0.3257, 0.551], ["H", "18f", 0.0707, 0.5325, 0.8597], ["H", "18f", 0.0687, 0.5134, 0.0893], ["Cl", "6c", 0, 0, 0.1297], ["Cl", "6c", 0, 0, 0.3112]], "relaxed_in": "r²SCAN+U+rVV10 (U = 1 eV on Cr)", "starting_structure": "a measured one from the Crystallography Open Database"}, "ground_state": {"method": "r²SCAN+U+rVV10", "program": "our DFT code", "energy_above_hull_meV_per_atom": 406, "magnetic_order": "ferromagnetic", "kind_of_order_is_decided_in_this_method": false}, "notes_on_the_results": {"notes": ["The remaining notes are on the crystal's structure and ground state.", "The magnetic order is undecided, since the lowest states are too close to rank with confidence. The spins lie 7.2 Å or more apart and hardly couple, so they would be paramagnetic at all but the lowest temperatures."]}, "run_times": {"this_property": ["Our DFT code, r²SCAN+U+rVV10 single point with Bader charges (38 atoms, 108 k-points, spin-polarised): 42 s on 16 vCPUs (AMD EPYC)."]}}